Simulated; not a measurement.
{"guest": "Zr", "face": "CoAl(110)", "about": "Zr in place of Al, from the face inwards. That bears on whether it gathers at the face of a growing film of CoAl, or is buried in it. The face was cut from the crystal with a = 2.84 Å, with Al and Co outermost. It's the face that NiAl and RhAl have lowest in rev-vdW-DF2, and its surface energy is 5% above that of CoAl's own lowest, (210), at the middle of the film's range of chemical potentials. In r²SCAN+rVV10 a thinner clean slab has a lower magnetic state, which isn't used.", "method": "Plane-wave PAW DFT in VASP 6.6.1, with its usual datasets at 450 eV. rev-vdW-DF2 made the structures, from the proposals of the learned potential PET-MAD. RPBE, BEEF-vdW and r²SCAN+rVV10 are single points on those, with all lengths scaled to each one's own lattice. The face is an ideal one, in a small cell with no other defect, and energies are electronic unless they say otherwise. The slab is Al36Co36, 10.1 Å thick with its lowest 24 atoms held, in a cell of 0.68 nm² by 23.5 Å. Its k-mesh is 3×3 for structures and 4×4 shifted for energies, which are extrapolated from a Gaussian smearing of 0.2 eV, and have a dipole correction. The slab's runs have no spin, and each state was tested for a magnet from one start in rev-vdW-DF2. Against rev-vdW-DF2's, lengths are +1.3% in RPBE, +0.7% in BEEF-vdW, -0.7% in r²SCAN+rVV10. The guest is counted from solid Zr, and the atom that it replaces from solid Al, which needn't be in equilibrium with this compound.", "search": "One Al atom was replaced in each of 3 of its planes. At each site, PET-MAD relaxed 32 starts up to 1.5 Å off the site, and DFT the lowest one or two that stayed within 2.4 Å of it and left the other atoms on theirs. Any structure in which whole planes of the film had slid was set aside, even if lower, since these values are for the unfaulted film. The guest may be lower between the atoms, on top of the face, or where a neighbour has filled the site, none of which is sought here, and nor is any barrier.", "known_errors": ["Our check against measurements, mostly quoted ones, had only lone atoms in pure metals, with no halogen and only two on a lattice site. It added the interstitials' zero-point energies. For the deepest H's energy against the enthalpy of solution in the bulk, in 14 cases (H), rev-vdW-DF2 was off by a mean 0.11 eV (24% of their mean size), and by 21% in the changes between them, which met our mark. The first figure is 42% in RPBE, 52% in BEEF-vdW and 23% in r²SCAN+rVV10. For the face's state against the deepest, beside the enthalpy of segregation, in 15 cases (C, S, Si and H), rev-vdW-DF2 was off by a mean 0.29 eV (23% of their mean size), and by 56% in the changes between them, which missed our mark. The first figure is 25% in RPBE, 25% in BEEF-vdW and 30% in r²SCAN+rVV10. Those on a lattice site were off by 0.70 eV (50%) and 0.75 eV (79%), against measurements that we had marked beforehand as weak.", "In random samples, the differences between a case's states and tops moved by a mean 0.01 eV (1% of their mean size) and at most 0.10 eV, in 174 cases, with two more k-points each way in rev-vdW-DF2. Lone atoms' formation energies then moved by a mean 0.01 eV (1% of their mean size) and at most 0.14 eV, in 171 cases. The Bader charges' grid wasn't tested.", "Our DFT code, a second code with its own datasets, differed on the energies between states and tops by a mean 0.02 eV (1% of their mean size) and at most 0.14 eV, in 122 cases, and in r²SCAN+rVV10 by a mean 0.02 eV (1% of their mean size) and at most 0.15 eV, in 122 cases. It didn't repeat the formation energies.", "On lattice sites, a larger slab moved those differences in rev-vdW-DF2 by a mean 0.11 eV (13% of their mean size) and at most 0.53 eV, in 18 cases, and the formation energies by a mean 0.09 eV (5% of their mean size) and at most 0.59 eV, in 20 cases.", "Between the atoms, a larger slab moved those differences in rev-vdW-DF2 by a mean 0.08 eV (4% of their mean size) and at most 0.37 eV, in 9 cases, and the formation energies by a mean 0.05 eV (4% of their mean size) and at most 0.20 eV, in 9 cases.", "With three times the starts, on the same potential, 1 of 119 states and 1 of 15 tops were new or over 0.05 eV lower."], "sites": [{"site_under_the_outermost_atoms_Å": 0.0, "the_guest_lies": "in the site", "formation_energy_eV": {"rev-vdW-DF2": -0.11, "RPBE": -0.1, "BEEF-vdW": -0.06, "r²SCAN+rVV10": -0.07, "range": "0.05 eV, of values near zero", "signs": "agree"}, "energy_over_that_at_4.1_Å_eV": {"rev-vdW-DF2": -0.98, "RPBE": -0.97, "BEEF-vdW": -1.01, "r²SCAN+rVV10": -1.29, "range": "0.32 eV, 30% of their mean size", "signs": "agree"}, "in_rev-vdW-DF2": {"move_off_the_site_Å": 0.23, "height_over_the_clean_face's_outermost_atoms_Å": 0.23, "nearest_neighbours_Å": {"Co": [2.54, 2.54, 2.56, 2.56, 2.73, 2.73], "Al": [2.91, 2.91, 3.06, 3.06]}, "bader_charge_e": 1.22, "largest_move_of_a_film_atom_Å": 0.09, "it_and_its_neighbours_Å": "Zr 0.00 0.00 0.23; Co -1.39 -2.07 -0.21; Co 1.39 2.07 -0.21; Co -2.41 0.74 -0.21; Co 2.41 -0.74 -0.21; Co 0.48 -1.35 -2.10; Co -0.48 1.35 -2.10; Al 0.97 -2.74 0.03; Al -0.97 2.74 0.04; Al -1.88 -0.66 -2.10; Al 1.88 0.66 -2.10"}}, {"site_under_the_outermost_atoms_Å": 2.1, "the_guest_lies": "in the site", "formation_energy_eV": {"rev-vdW-DF2": 0.59, "RPBE": 0.6, "BEEF-vdW": 0.68, "r²SCAN+rVV10": 0.89, "range": "0.30 eV, 43% of their mean size", "signs": "agree"}, "energy_over_that_at_4.1_Å_eV": {"rev-vdW-DF2": -0.28, "RPBE": -0.27, "BEEF-vdW": -0.28, "r²SCAN+rVV10": -0.33, "range": "0.06 eV, 21% of their mean size", "signs": "agree"}, "in_rev-vdW-DF2": {"move_off_the_site_Å": 0.12, "height_over_the_clean_face's_outermost_atoms_Å": -2.0, "nearest_neighbours_Å": {"Co": [2.46, 2.46, 2.52, 2.52, 2.53, 2.53, 2.6, 2.6], "Al": [2.87, 2.87, 2.93, 2.93, 2.93, 2.93]}, "bader_charge_e": 1.23, "largest_move_of_a_film_atom_Å": 0.17, "it_and_its_neighbours_Å": "Zr 0.00 0.00 -2.00; Co 0.51 -1.42 -0.05; Co -0.51 1.42 -0.05; Co -1.44 -2.06 -2.11; Co 1.44 2.06 -2.11; Co -2.43 0.69 -2.10; Co 2.43 -0.69 -2.10; Co 0.49 -1.37 -4.16; Co -0.48 1.37 -4.16; Al -0.96 2.71 -2.08; Al 0.96 -2.71 -2.08; Al -1.90 -0.67 -4.12; Al 1.90 0.67 -4.12; Al 1.91 0.68 0.12; Al -1.91 -0.68 0.12"}}, {"site_under_the_outermost_atoms_Å": 4.1, "the_guest_lies": "in the site", "formation_energy_eV": {"rev-vdW-DF2": 0.86, "RPBE": 0.87, "BEEF-vdW": 0.95, "r²SCAN+rVV10": 1.22, "range": "0.36 eV, 37% of their mean size", "signs": "agree"}, "in_rev-vdW-DF2": {"move_off_the_site_Å": 0.06, "height_over_the_clean_face's_outermost_atoms_Å": -4.07, "nearest_neighbours_Å": {"Co": [2.51, 2.51, 2.52, 2.52, 2.52, 2.52, 2.55, 2.55], "Al": [2.88, 2.88, 2.88, 2.88, 2.91, 2.91]}, "bader_charge_e": 1.23, "largest_move_of_a_film_atom_Å": 0.13, "it_and_its_neighbours_Å": "Zr 0.00 0.00 -4.07; Co -1.44 -2.06 -4.10; Co 1.44 2.06 -4.10; Co 0.49 -1.38 -2.02; Co -0.49 1.38 -2.02; Co -2.42 0.69 -4.10; Co 2.43 -0.69 -4.10; Co -0.49 1.37 -6.16; Co 0.49 -1.37 -6.16; Al -1.92 -0.68 -2.03; Al 0.96 -2.71 -4.08; Al -0.96 2.71 -4.08; Al 1.92 0.68 -2.03; Al -1.91 -0.68 -6.15; Al 1.91 0.68 -6.15"}}], "run_times": ["rev-vdW-DF2 single points on a crystal at several volumes in VASP, 3 runs (1 to 2 atoms): 289 to 364 s each on 16 vCPUs (AMD EPYC, Intel Xeon).", "RPBE single points on a crystal at several volumes in VASP, 3 runs (1 to 2 atoms): 19 to 52 s each on 16 vCPUs (AMD EPYC, Intel Xeon).", "BEEF-vdW single points on a crystal at several volumes in VASP, 3 runs (1 to 2 atoms): 347 to 388 s each on 16 vCPUs (AMD EPYC, Intel Xeon).", "r²SCAN+rVV10 single points on a crystal at several volumes in VASP, 3 runs (1 to 2 atoms): 83 to 272 s each on 16 vCPUs (AMD EPYC).", "a search with the learned potential PET-MAD, 4 runs (72 atoms): 62 to 77 s each on 16 vCPUs (AMD EPYC, Intel Xeon).", "rev-vdW-DF2 relaxation of a slab in VASP, with the learned potential PET-MAD choosing the steps, 5 runs (72 atoms): 583 to 1,120 s each on 16 vCPUs (AMD EPYC).", "rev-vdW-DF2 single point on a slab in VASP, with Bader's charges by critic2, 4 runs (72 atoms): 560 to 681 s each on 16 vCPUs (AMD EPYC, Intel Xeon).", "RPBE, BEEF-vdW and r²SCAN+rVV10 single points on a slab in VASP, 4 runs (72 atoms): 2,835 to 4,134 s each on 16 vCPUs (AMD EPYC).", "rev-vdW-DF2 test for spin in VASP, 4 runs (72 atoms): 4,205 to 10,023 s each on 16 vCPUs (AMD EPYC, Intel Xeon)."]}